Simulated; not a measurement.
{"formula": "Pd6Cu2Sb", "space_group": "C2/m", "property": "relaxed structure and formation energy", "method": {"name": "r²SCAN", "program": "dft", "known_error": "On alloys and other crystals with few anions or none in our tests, it missed measured formation enthalpies by 0.05 eV per atom and volumes by 1.5% on average. Its competing phases and elements may have used any of our builds. Put on one zero, their energies agreed within 0.13 meV per atom in nine of ten, but about one magnetic run in fifty ended in another state."}, "notes": ["A learned potential took the relaxation's first steps, and DFT finished it. No distortion of lower symmetry was looked for, except any that an order of spins or orbitals brings, so the crystal may be unstable against one.", "The values with spin–orbit coupling rest on a further run, with no atom moved. All the others leave it out.", "The hull is built from a list of measured and predicted phases of these elements, in the same method. Most of those were relaxed by a learned potential and then loosely by DFT, which in a few left the potential's cell as it was.", "In our tests the cohesive energies of 22 transition metals missed by 0.4 eV per atom on average, and a compound carries its elements' errors in proportion.", "The states at the Fermi level are averaged over about 0.1 eV.", "A label such as Pd1 counts that element's sites, in the structure's order.", "The formation energy is relative to fcc Pd (ferromagnetic in r²SCAN, unlike the real metal; the moments lower that metal by about 10 meV per Pd atom), fcc Cu and rhombohedral Sb.", "Our list of phases has no other structure of this formula, so none was compared."], "values": {"formation_energy_eV_per_atom": -0.187, "energy_above_hull_meV_per_atom": 67, "cohesive_energy_eV_per_atom": 4.07, "band_gap_eV": 0.0, "states_at_fermi_level_per_eV_per_atom": 0.44, "unenhanced_sommerfeld_coefficient_mJ_per_K2_per_mol_of_atoms": 1.03, "density_g_per_cm3": 10.99, "volume_Å3_per_atom": 14.9, "magnetic_order": "none", "formation_energy_with_spin_orbit_eV_per_atom": -0.183, "band_gap_with_spin_orbit_eV": 0.0, "states_at_fermi_level_with_spin_orbit_per_eV_per_atom": 0.44, "dimensions_of_bonding": 3, "is_polar": false, "nearest_neighbours_Å": {"Pd–Cu": 2.51, "Pd–Sb": 2.6}, "neighbours": {"Pd1": "1 Sb at 2.60 Å, 3 Cu (2 at 2.63 and 1 at 2.65 Å) and 6 Pd at 2.72 to 2.93 Å", "Pd2": "3 Sb (1 at 2.66 and 2 at 2.69 Å), 4 Cu (1 at 2.74, 1 at 2.76 and 2 at 2.77 Å) and 7 Pd at 2.76 to 3.18 Å", "Pd3": "2 Cu at 2.51 and 2.85 Å and 8 Pd at 2.67 to 2.93 Å", "Cu": "9 Pd at 2.51 to 2.85 Å and 1 Sb at 3.04 Å", "Sb": "8 Pd (2 at 2.60, 2 at 2.66 and 4 at 2.69 Å) and 2 Cu at 3.04 Å"}, "lowest_mixture_of_other_formulas": [{"formula": "PdCu", "space_group": "Pm-3m", "share_of_atoms": 0.444, "formation_energy_eV_per_atom": -0.124, "structure_is_from": "the Materials Project"}, {"formula": "Pd5Sb", "space_group": "C2/m", "share_of_atoms": 0.356, "formation_energy_eV_per_atom": -0.315, "structure_is_by_analogy": true}, {"formula": "Pd20Sb7", "space_group": "R-3", "share_of_atoms": 0.2, "formation_energy_eV_per_atom": -0.439, "structure_is_from": "the Materials Project"}], "energy_above_that_mixture_meV_per_atom": 67}, "structure": {"cell": {"a": 7.438, "b": 4.516, "c": 8.008, "beta": 94.51}, "sites": [["Pd", "4i", 0.0028, 0, 0.3243], ["Pd", "4i", 0.3307, 0, 0.8963], ["Pd", "4i", 0.3323, 0, 0.5513], ["Cu", "4i", 0.3392, 0, 0.239], ["Sb", "2a", 0, 0, 0]], "relaxed_in": "r²SCAN", "before_relaxation": {"source": "a calculated one from the Alexandria database", "space_group": "C2/m", "cell": {"a": 7.468, "b": 4.585, "c": 8.139, "beta": 95.58}, "sites": [["Pd", "4i", 0.0032, 0, 0.3243], ["Pd", "4i", 0.3304, 0, 0.8945], ["Pd", "4i", 0.3322, 0, 0.5511], ["Cu", "4i", 0.3399, 0, 0.2387], ["Sb", "2a", 0, 0, 0]]}}, "notes_on_the_results": {"notes": ["No lower state came from starting with parallel spins."]}, "run_times": {"relaxation_and_ground_state": ["The learned potential PET-MAD, first guess at the structure, which DFT may not use (9 atoms): 16 s on 4 vCPUs (AMD EPYC).", "r²SCAN single point, 2 runs (9 atoms): 13 s (256 k-points, light settings) and 14 s (72 k-points, spin-polarised) on 4 vCPUs (AMD EPYC).", "r²SCAN single point, 3 runs (9 atoms): from 8 s (256 k-points, spin-polarised, light settings) to 12 s (720 k-points) on 16 vCPUs (AMD EPYC), summing to 29 s.", "r²SCAN relaxation, 2 runs (9 atoms): 17 s (288 k-points, 9 steps) and 29 s (720 k-points, 7 steps) on 16 vCPUs (AMD EPYC).", "r²SCAN single point with band energies (9 atoms, 324 k-points, bands at 458 k-points): 15 s on 16 vCPUs (AMD EPYC).", "r²SCAN single point with density of states (9 atoms, 147 k-points, 1,176-point k-mesh for the density of states): 11 s on 16 vCPUs (AMD EPYC).", "r²SCAN+SOC single point with density of states (9 atoms, 147 k-points, 1,176-point k-mesh for the density of states): 45 s on 16 vCPUs (AMD EPYC).", "Together these used 42 vCPU-minutes."]}}